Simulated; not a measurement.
{"formula": "V6C2N", "space_group": "P-3m1", "property": "plasma frequency and Fermi velocity", "method": {"name": "r²SCAN", "program": "The DFT code and BoltzTraP2 26.3.1", "known_error": "In our tests on 28 metals, its plasma frequencies missed the measured ones by 13% in the median and were mostly too high, most of all in the magnets Fe and FeSn, at 1.7 and 2.6 times the measured."}, "notes": ["BoltzTraP2 interpolated the bands from 255 irreducible k-points. The sums over the Fermi surface are at 300 K, without spin–orbit coupling. The plasma frequency is Drude's, unscreened. All electrons are taken to have one mean free path λ, which isn't calculated. Correlations that make electrons heavier are left out."], "structure": {"cell": {"a": 8.599, "c": 4.475}, "sites": [["V", "6i", 0.1116, 0.8884, 0.2533], ["V", "6i", 0.221, 0.779, 0.7425], ["V", "6i", 0.4466, 0.5534, 0.2569], ["C", "6g", 0.3338, 0, 0], ["N", "1a", 0, 0, 0], ["N", "2d", "1/3", "2/3", 0.5023]], "relaxed_in": "r²SCAN", "starting_structure": "a calculated one from the Alexandria database"}, "values": {"plasma_frequency_eV": 2.05, "rms_fermi_velocity_1e5_m_per_s": 1.99, "resistivity_times_mean_free_path_1e-16_ohm_m2": 25.9, "lowest_plasma_frequency_eV": 1.76, "highest_plasma_frequency_eV": 2.52, "resistivity_times_mean_free_path_along_best_axis_1e-16_ohm_m2": 18.0, "resistivity_times_mean_free_path_along_worst_axis_1e-16_ohm_m2": 33.1}, "ground_state": {"method": "r²SCAN", "program": "dft", "energy_above_hull_meV_per_atom": 5, "magnetic_order": "none"}, "notes_on_the_results": {"notes": ["The plasma frequency is 1.76 eV in the ab plane and 2.52 along c, with a root mean square of 2.05. On their own k-mesh, these sums have 0.43 states per eV and atom at the Fermi level.", "The resistivity times λ is 33.1 × 10⁻¹⁶ Ω m² in the ab plane and 18.0 along c, with a harmonic mean of 25.9."]}, "run_times": {"this_property": ["r²SCAN single point with band energies, 5 runs (27 atoms, 243 k-points): from 10 s (bands at 44 k-points) to 86 s (bands at 320 k-points) on 16 vCPUs, summing to 3.6 min.", "BoltzTraP2, band interpolation and Boltzmann transport, 3 runs (27 atoms): from 3 s (12 bands, 44 irreducible k-points) to 4 s (12 bands, 255 irreducible k-points) on 4 vCPUs (AMD EPYC), summing to 10 s.", "Together these used 59 vCPU-minutes."]}}